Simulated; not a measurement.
{"formula": "LiZnAs", "space_group": "F-43m", "property": "Pockels effect", "method": {"name": "r²SCAN perturbation theory for χ⁽²⁾, the Raman tensors, the Born charges and the vibrations at Γ, in a clamped cell at 0 K and at low optical frequency", "program": "The DFT code, with our own scripts for combining those by Veithen, Gonze and Ghosez's formula", "known_error": "In our tests on three crystals whose gaps in r²SCAN are under 1.5 eV, CdSe's r was 0.9 times the measured one, GaAs's 1.4 times, and CuCl's had the wrong sign."}, "notes": ["r is in Voigt's notation, with x, y and z along a, b and c. Symmetry gives the entries that aren't listed, and all change sign in the inverted crystal.", "Each largest value is over all polarisations of the light and directions of the field. The field's sense, which isn't given, is the one that makes r positive, and its parts' signs follow that.", "A field E changes the refractive index n by −n³rE/2.", "A direction in square brackets is a lattice vector's.", "The remaining notes are on the crystal's structure and ground state.", "The gap in r²SCAN is typically 20 to 30% too narrow, by our tests."], "caution": "The crystal's structure or ground state is in some doubt; see the notes after the results.", "values": {"largest_r_pm_per_V": 6.5, "largest_n3r_pm_per_V": 213, "largest_n3r_over_the_permittivity_along_the_field_pm_per_V": 13.4, "of_the_largest_r": {"light_polarised": "along [111]", "field": "along [111]", "electrons_part_pm_per_V": 4.89, "ions_part_pm_per_V": 1.61, "clamped_permittivity_along_the_field": 15.9, "vibrations_that_give_most": [{"frequency_cm-1": 333, "part_pm_per_V": 0.9, "kinetic_energy": "95% on Li"}, {"frequency_cm-1": 180, "part_pm_per_V": 0.71, "kinetic_energy": "55% on Zn and 45% on As"}]}, "r_pm_per_V": {"r41": 5.63}, "electrons_parts_pm_per_V": {"r41": 4.24}, "ions_parts_pm_per_V": {"r41": 1.39}, "refractive_index": 3.198}, "structure": {"cell": {"a": 5.905}, "sites": [["Li", "4a", 0, 0, 0], ["Zn", "4b", 0.5, 0.5, 0.5], ["As", "4c", 0.25, 0.25, 0.25]], "relaxed_in": "r²SCAN", "starting_structure": "a calculated one from the Materials Project"}, "ground_state": {"method": "r²SCAN", "program": "dft", "energy_above_hull_meV_per_atom": 0, "magnetic_order": "none"}, "notes_on_the_results": {"notes": ["The electrons' response keeps r²SCAN's own gap, which is about 1.2 eV on its k-mesh, though a mesh can miss the band edges. The cell is clamped, as above its acoustic resonances, so the part that a piezoelectric strain adds is left out.", "The product n³r is largest for about the same light and field as r.", "The ratio of n³r to the clamped permittivity along the field is largest for about the same light and field as r.", "The remaining notes are on the crystal's structure and ground state.", "Learned potentials relaxed some other structures of this formula and put them higher, and DFT didn't calculate them, so one may still be lower."]}, "run_times": {"this_property": ["r²SCAN DFPT Raman tensors and χ⁽²⁾ with their ground state (3 atoms, 6×6×6 k-mesh, 13×13×13 k-mesh for the density and further k-points of its own for the field's response): 35 s on 16 vCPUs (AMD EPYC).", "r²SCAN DFPT Γ-point phonons, permittivity and Born charges with their ground state (3 atoms, 432 k-points, 12×12×12 k-mesh for the density and further k-points of its own for the field's response): 18 s on 4 vCPUs (AMD EPYC).", "Together these used 11 vCPU-minutes."]}}